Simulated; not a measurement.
{"formula": "Pd9CuAl2", "space_group": "P4/mmm", "property": "relaxed structure and formation energy", "method": {"name": "r²SCAN", "program": "dft", "known_error": "On alloys and other crystals with few anions or none in our tests, it missed measured formation enthalpies by 0.05 eV per atom and volumes by 1.5% on average. Its competing phases and elements may have used any of our builds. Put on one zero, their energies agreed within 0.13 meV per atom in nine of ten, but about one magnetic run in fifty ended in another state."}, "notes": ["A learned potential took the relaxation's first steps, and DFT finished it. No distortion of lower symmetry was looked for, except any that an order of spins or orbitals brings, so the crystal may be unstable against one.", "The hull is built from a list of measured and predicted phases of these elements, in the same method. Most of those were relaxed by a learned potential and then loosely by DFT, which in a few left the potential's cell as it was.", "In our tests the cohesive energies of 22 transition metals missed by 0.4 eV per atom on average, and a compound carries its elements' errors in proportion.", "The states at the Fermi level are averaged over about 0.1 eV.", "A label such as Pd1 counts that element's sites, in the structure's order.", "The formation energy is relative to fcc Pd (ferromagnetic in r²SCAN, unlike the real metal; the moments lower that metal by about 10 meV per Pd atom), fcc Cu and fcc Al.", "Our list of phases has no other structure of this formula, so none was compared."], "values": {"formation_energy_eV_per_atom": -0.419, "energy_above_hull_meV_per_atom": 63, "cohesive_energy_eV_per_atom": 4.42, "band_gap_eV": 0.0, "states_at_fermi_level_per_eV_per_atom": 0.9, "unenhanced_sommerfeld_coefficient_mJ_per_K2_per_mol_of_atoms": 2.13, "density_g_per_cm3": 10.34, "volume_Å3_per_atom": 14.39, "magnetic_order": "none", "dimensions_of_bonding": 3, "is_polar": false, "nearest_neighbours_Å": {"Pd–Al": 2.71, "Pd–Pd": 2.72, "Pd–Cu": 2.73}, "neighbours": {"Pd1": "8 Pd at 2.73 Å and 4 Cu at 2.74 Å [cuboctahedron]", "Pd2": "8 Pd (4 at 2.73 and 4 at 2.74 Å) and 4 Al at 2.74 Å [cuboctahedron]", "Pd3": "8 Pd (4 at 2.72 and 4 at 2.73 Å) and 4 Al at 2.74 Å [cuboctahedron]", "Pd4": "2 Al at 2.71 Å, 8 Pd (2 at 2.72, 2 at 2.73 and 4 at 2.74 Å) and 2 Cu at 2.73 Å [cuboctahedron]", "Cu": "12 Pd (8 at 2.73 and 4 at 2.74 Å) [cuboctahedron]", "Al": "12 Pd (4 at 2.71 and 8 at 2.74 Å) [cuboctahedron]"}, "shortest_distances_of_other_pairs_Å": {"Cu–Al": 3.81, "Cu–Cu": 3.87, "Al–Al": 3.87}, "lowest_mixture_of_other_formulas": [{"formula": "Pd5Al", "space_group": "Pnma", "share_of_atoms": 0.5, "formation_energy_eV_per_atom": -0.463, "structure_is_from": "the Materials Project"}, {"formula": "Pd4CuAl", "space_group": "Cmmm", "share_of_atoms": 0.5, "formation_energy_eV_per_atom": -0.502, "structure_is_by_analogy": true}], "energy_above_that_mixture_meV_per_atom": 63}, "structure": {"cell": {"a": 3.874, "c": 11.506}, "sites": [["Pd", "1a", 0, 0, 0], ["Pd", "2e", 0, 0.5, 0.5], ["Pd", "2g", 0, 0, 0.3331], ["Pd", "4i", 0, 0.5, 0.1666], ["Cu", "1c", 0.5, 0.5, 0], ["Al", "2h", 0.5, 0.5, 0.3312]], "relaxed_in": "r²SCAN", "before_relaxation": {"source": "a calculated one from the Alexandria database", "space_group": "P4/mmm", "cell": {"a": 3.913, "c": 11.661}, "sites": [["Pd", "1a", 0, 0, 0], ["Pd", "2e", 0, 0.5, 0.5], ["Pd", "2g", 0, 0, 0.3334], ["Pd", "4i", 0, 0.5, 0.1669], ["Cu", "1c", 0.5, 0.5, 0], ["Al", "2h", 0.5, 0.5, 0.3308]]}}, "notes_on_the_results": {"notes": ["No lower state came from starting with parallel or opposed spins."]}, "run_times": {"relaxation_and_ground_state": ["The learned potential PET-MAD, first guess at the structure, which DFT may not use (12 atoms): 13 s on 4 vCPUs (AMD EPYC).", "r²SCAN single point, 13 runs (12 atoms): from 13 s (243 k-points, light settings) to 68 s (243 k-points, spin-polarised, light settings) on 4 vCPUs (Intel Xeon), summing to 6.9 min.", "r²SCAN relaxation (12 atoms, 256 k-points, 4 steps): 8 s on 16 vCPUs (Intel Xeon).", "r²SCAN single point with band energies (12 atoms, 256 k-points, bands at 126 k-points): 19 s on 16 vCPUs (Intel Xeon).", "Together these used 36 vCPU-minutes."]}}